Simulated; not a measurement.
{"formula": "Y6Pd5Cu", "space_group": "Cmmm", "property": "plasma frequency and Fermi velocity", "method": {"name": "r²SCAN", "program": "The DFT code and BoltzTraP2 26.3.1", "known_error": "In our tests on 28 metals, its plasma frequencies missed the measured ones by 13% in the median and were mostly too high, most of all in the magnets Fe and FeSn, at 1.7 and 2.6 times the measured."}, "notes": ["BoltzTraP2 interpolated the bands from 2498 irreducible k-points. The sums over the Fermi surface are at 300 K, without spin–orbit coupling. The plasma frequency is Drude's, unscreened. All electrons are taken to have one mean free path λ, which isn't calculated. Correlations that make electrons heavier are left out."], "structure": {"cell": {"a": 4.938, "b": 14.831, "c": 6.989}, "sites": [["Y", "4k", 0, 0, 0.2502], ["Y", "8n", 0, 0.3339, 0.2503], ["Pd", "2b", 0.5, 0, 0], ["Pd", "4i", 0, 0.1687, 0], ["Pd", "4j", 0, 0.1656, 0.5], ["Cu", "2c", 0.5, 0, 0.5]], "relaxed_in": "r²SCAN", "starting_structure": "a calculated one from the Alexandria database"}, "values": {"plasma_frequency_eV": 5.35, "rms_fermi_velocity_1e5_m_per_s": 6.18, "resistivity_times_mean_free_path_1e-16_ohm_m2": 11.0, "lowest_plasma_frequency_eV": 5.22, "highest_plasma_frequency_eV": 5.45, "resistivity_times_mean_free_path_along_best_axis_1e-16_ohm_m2": 10.7, "resistivity_times_mean_free_path_along_worst_axis_1e-16_ohm_m2": 11.5}, "ground_state": {"method": "r²SCAN", "program": "dft", "energy_above_hull_meV_per_atom": 36, "magnetic_order": "none"}, "notes_on_the_results": {"notes": ["The plasma frequency is 5.45 eV along c, 5.38 along a and 5.22 along b, with a root mean square of 5.35. On their own k-mesh, these sums have 0.61 states per eV and atom at the Fermi level.", "The resistivity times λ is 10.7 × 10⁻¹⁶ Ω m² along c, 10.9 along a and 11.5 along b, with a harmonic mean of 11.0."]}, "run_times": {"this_property": ["r²SCAN single point with band energies, 12 runs (12 atoms, 200 k-points): from 15 s (bands at 70 k-points) to 41 s (bands at 833 k-points) on 16 vCPUs (AMD EPYC), summing to 5.0 min.", "BoltzTraP2, band interpolation and Boltzmann transport, 5 runs (12 atoms, 8 bands): from 6 s (70 irreducible k-points) to 49 s (2,498 irreducible k-points) on 4 vCPUs (AMD EPYC), summing to 81 s.", "Together these used 86 vCPU-minutes."]}}